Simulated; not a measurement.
{"material": "amorphous Ta₀.₇P₀.₃O₂.₅ on InGaSb₂", "family": "amorphous insulators on silicon, germanium and other cubic channels", "design": {"channel": "InGaSb2", "host": "Ta", "guest": "P", "share": 0.3, "nitrogen": 0}, "what": "one periodic stack of amorphous Ta₀.₇P₀.₃O₂.₅ and InGaSb₂(001), with two interfaces", "formula": "Ga24In24Ta32O127P14Sb40", "method": "A stack is periodic, with two abrupt interfaces on InGaSb₂(001), and has no native oxide, interlayer, hydrogen or fixed charge. Both of the channel's faces end in Ga and In. The insulator has just enough extra anions to take the electrons of the faces' cut bonds. The channel is an unstrained, ordered cell of eight atoms, and not a random alloy. The insulator was melted and quenched between the faces by the learned potential PET-MAD, with every mass set to 25 u, under restraints that keep the channel whole, its back bonds free of anions, the anions apart and the film unpolarised. Then r²SCAN relaxed it for up to about eight steps at one k-point, with the channel's inner planes held, and lined up the two sides by the potentials at their atoms. The insulator's edges are medians over 6 cells of the glass alone, which PET-MAD quenched and r²SCAN relaxed. They are from PBE0 with 1/ε∞ of exact exchange, in one snapshot of PET-MAD's zero-point and 300 K vibrations. The channel's edges are HSE06's at r²SCAN's lattice, with the valence edge raised as spin–orbit coupling raises r²SCAN's. The code is our DFT code, but for the channel's lattice and spin–orbit shift and the glass's ε∞, which are VASP's.", "check_against_measurements": {"summary": "This method failed its check, against internal photoemission from one group on 12 channels and photoemission from seven groups on silicon. Between channels, a change in the insulator's conduction edge over the channel's valence edge was 0.68 eV off (root mean square), where 0.5 was allowed and predicting no change gives 0.70. A change of insulator was 0.69 eV off for electrons, against 0.64, and 0.87 for holes, against 0.92. Without silica, both were about twice as far off as predicting no change. Against internal photoemission, the conduction edges of insulators other than silica lay 0.5 eV too low on silicon, on average, and 0.5 eV too high on germanium. Barriers for holes were 0.7 eV too high on average, and Al₂O₃'s and HfO₂'s on silicon 0.9 to 2.3 eV too high. Nine of the alloy channels weren't compared, SiGe among them. The channel's gap, which the barrier for electrons subtracts, is unchecked, as are the density, the permittivity and the bonds.", "properties": {}}, "caveats": ["The potential feels no long-range field, and it sets where the ions near the interface end up, and so the interface's dipole. Melting eight pairs again in r²SCAN moved their mean barriers by up to 0.7 eV, and the standard errors leave that out.", "A stack has a gap if r²SCAN gives it over 0.3 eV at its one k-point. The others are averaged in, and the mean is unsound if they are the majority.", "By our own rule, a cell is partly crystallised if its cations' strongest Bragg peak is over half a perfect crystal's. Glassy ones have 0.15 to 0.4 of it, and some lie between.", "The hybrid's gaps of these glasses can miss those of real films by about 2 eV either way. Silica's is 9.9 eV against a measured 8.9 (Afanas'ev and Stesmans, 2000)."], "caution": "Some of these results are doubtful; see the notes after them.", "this_stack": {"electron_barrier_ev": 1.823, "hole_barrier_ev": 4.135, "r2scan_gap_at_one_k_point_ev": 1.085}, "mean_of_all_stacks": {"electron_barrier_ev": 1.949, "hole_barrier_ev": 4.01, "percent_with_a_gap": 90.0}, "partly_crystallised": false, "strongest_bragg_peak_of_the_cations": 0.202, "mean_atom_of_the_channel_faces": {"bonds_to_insulator_anions": 2.25, "bonds_to_insulator_cations": 0.0, "bonds_along_the_face": 0.0, "share_with_under_four_bonds": 0.0}, "largest_force_left_ev_angstrom": 0.082, "quench_ps": 13.8, "structure_from_learned_potential": {"lattice_angstrom": [[12.697, 0.0, 0.0], [0.0, 12.697, 0.0], [0.0, 0.0, 34.909]], "sites_fractional": [["Ga", 0.0059, 0.0265, 0.4524], ["In", 0.2151, 0.1972, 0.4536], ["Ga", 0.0133, 0.493, 0.4438], ["In", 0.2083, 0.7208, 0.4647], ["Ga", 0.484, 0.9837, 0.4428], ["In", 0.7666, 0.2825, 0.465], ["Ga", 0.4869, 0.5248, 0.452], ["In", 0.7525, 0.7125, 0.4592], ["Sb", 0.1288, 0.3592, 0.4063], ["Sb", 0.377, 0.1246, 0.4043], ["Sb", 0.1117, 0.8742, 0.4122], ["Sb", 0.3607, 0.6343, 0.4075], ["Sb", 0.6158, 0.3859, 0.415], ["Sb", 0.8777, 0.1462, 0.4108], ["Sb", 0.6343, 0.8648, 0.4104], ["Sb", 0.8931, 0.6273, 0.4048], ["Ga", 0.9984, 0.2515, 0.3627], ["In", 0.243, 0.9918, 0.3633], ["Ga", 0.0052, 0.7575, 0.3628], ["In", 0.2484, 0.4968, 0.3621], ["Ga", 0.5044, 0.257, 0.3655], ["In", 0.7556, 0.0057, 0.3655], ["Ga", 0.5001, 0.7514, 0.3651], ["In", 0.7497, 0.4996, 0.3647], ["Sb", 0.1164, 0.125, 0.3183], ["Sb", 0.3836, 0.375, 0.3183], ["Sb", 0.1164, 0.625, 0.3183], ["Sb", 0.3836, 0.875, 0.3183], ["Sb", 0.6164, 0.125, 0.3183], ["Sb", 0.8836, 0.375, 0.3183], ["Sb", 0.6164, 0.625, 0.3183], ["Sb", 0.8836, 0.875, 0.3183], ["Ga", 0.0, 0.0, 0.2728], ["In", 0.25, 0.25, 0.2728], ["Ga", 0.0, 0.5, 0.2728], ["In", 0.25, 0.75, 0.2728], ["Ga", 0.5, 0.0, 0.2728], ["In", 0.75, 0.25, 0.2728], ["Ga", 0.5, 0.5, 0.2728], ["In", 0.75, 0.75, 0.2728], ["Sb", 0.1164, 0.375, 0.2273], ["Sb", 0.3836, 0.125, 0.2273], ["Sb", 0.1164, 0.875, 0.2273], ["Sb", 0.3836, 0.625, 0.2273], ["Sb", 0.6164, 0.375, 0.2273], ["Sb", 0.8836, 0.125, 0.2273], ["Sb", 0.6164, 0.875, 0.2273], ["Sb", 0.8836, 0.625, 0.2273], ["Ga", 0.0, 0.25, 0.1819], ["In", 0.25, 0.0, 0.1819], ["Ga", 0.0, 0.75, 0.1819], ["In", 0.25, 0.5, 0.1819], ["Ga", 0.5, 0.25, 0.1819], ["In", 0.75, 0.0, 0.1819], ["Ga", 0.5, 0.75, 0.1819], ["In", 0.75, 0.5, 0.1819], ["Sb", 0.1164, 0.125, 0.1364], ["Sb", 0.3836, 0.375, 0.1364], ["Sb", 0.1164, 0.625, 0.1364], ["Sb", 0.3836, 0.875, 0.1364], ["Sb", 0.6164, 0.125, 0.1364], ["Sb", 0.8836, 0.375, 0.1364], ["Sb", 0.6164, 0.625, 0.1364], ["Sb", 0.8836, 0.875, 0.1364], ["Ga", 0.0007, 0.9972, 0.0932], ["In", 0.2603, 0.2417, 0.0915], ["Ga", 0.9839, 0.518, 0.0907], ["In", 0.2497, 0.7543, 0.0917], ["Ga", 0.5064, 0.9959, 0.0906], ["In", 0.74, 0.2585, 0.0902], ["Ga", 0.4954, 0.5016, 0.093], ["In", 0.7653, 0.7392, 0.0886], ["Sb", 0.1194, 0.3861, 0.0588], ["Sb", 0.3857, 0.1185, 0.0427], ["Sb", 0.1252, 0.8889, 0.0464], ["Sb", 0.3995, 0.6397, 0.0495], ["Sb", 0.5859, 0.3686, 0.0452], ["Sb", 0.8834, 0.1251, 0.052], ["Sb", 0.645, 0.889, 0.0507], ["Sb", 0.882, 0.6214, 0.0345], ["Ga", 0.0263, 0.2427, 0.0191], ["In", 0.231, 0.0282, 0.9958], ["Ga", 0.0418, 0.7491, 0.9996], ["In", 0.2312, 0.5337, 0.0186], ["Ga", 0.4595, 0.2601, 0.9929], ["In", 0.7639, 0.0239, 0.9953], ["Ga", 0.559, 0.7353, 0.0109], ["In", 0.6874, 0.4961, 0.9937], ["O", 0.2457, 0.5025, 0.9609], ["Ta", 0.8505, 0.4787, 0.5193], ["O", 0.6688, 0.3579, 0.7462], ["O", 0.1352, 0.1599, 0.6851], ["Ta", 0.9845, 0.6498, 0.8786], ["O", 0.4181, 0.858, 0.4583], ["O", 0.8557, 0.9161, 0.9649], ["O", 0.5434, 0.6503, 0.4755], ["Ta", 0.5524, 0.1397, 0.5225], ["O", 0.1104, 0.5624, 0.4814], ["O", 0.9109, 0.4257, 0.4708], ["Ta", 0.4612, 0.7625, 0.4948], ["O", 0.1799, 0.1421, 0.8972], ["O", 0.4775, 0.9242, 0.8987], ["O", 0.212, 0.4587, 0.5313], ["P", 0.0651, 0.1271, 0.7188], ["P", 0.7299, 0.2581, 0.7594], ["P", 0.6901, 0.9326, 0.6619], ["O", 0.6122, 0.5634, 0.716], ["O", 0.0085, 0.4779, 0.5351], ["Ta", 0.0875, 0.1825, 0.9366], ["Ta", 0.8442, 0.8798, 0.9138], ["P", 0.532, 0.4302, 0.9083], ["O", 0.1563, 0.8501, 0.574], ["O", 0.8427, 0.8065, 0.4951], ["P", 0.3496, 0.4016, 0.7192], ["O", 0.3131, 0.2539, 0.8037], ["Ta", 0.3435, 0.9904, 0.8947], ["Ta", 0.5675, 0.602, 0.6644], ["O", 0.4993, 0.8065, 0.9697], ["O", 0.6919, 0.989, 0.7554], ["O", 0.9878, 0.7763, 0.7812], ["O", 0.3676, 0.3917, 0.5798], ["O", 0.3578, 0.3174, 0.9615], ["O", 0.8621, 0.6756, 0.8395], ["O", 0.5831, 0.7772, 0.7419], ["O", 0.308, 0.069, 0.7066], ["O", 0.6678, 0.7002, 0.8483], ["O", 0.1201, 0.703, 0.8784], ["P", 0.7733, 0.7563, 0.8355], ["O", 0.6545, 0.6495, 0.9898], ["Ta", 0.5756, 0.4739, 0.7586], ["Ta", 0.2787, 0.3899, 0.9232], ["O", 0.1398, 0.6459, 0.9861], ["O", 0.4862, 0.9326, 0.7783], ["O", 0.5202, 0.2894, 0.6326], ["O", 0.4521, 0.6689, 0.8578], ["O", 0.092, 0.8168, 0.9505], ["P", 0.1157, 0.5282, 0.5255], ["O", 0.7477, 0.7901, 0.7945], ["O", 0.7976, 0.1742, 0.959], ["O", 0.8813, 0.6871, 0.6409], ["Ta", 0.958, 0.2187, 0.799], ["O", 0.8693, 0.1974, 0.8439], ["Ta", 0.3133, 0.7209, 0.8653], ["O", 0.8325, 0.2979, 0.7775], ["O", 0.5559, 0.2148, 0.9558], ["O", 0.9709, 0.5423, 0.7736], ["O", 0.0551, 0.7722, 0.6297], ["Ta", 0.4466, 0.8773, 0.6455], ["Ta", 0.5747, 0.8924, 0.9374], ["O", 0.007, 0.3668, 0.8048], ["O", 0.8056, 0.023, 0.8979], ["O", 0.1727, 0.0174, 0.6266], ["O", 0.0822, 0.7778, 0.4989], ["O", 0.3328, 0.8593, 0.8586], ["O", 0.477, 0.5033, 0.6435], ["O", 0.6232, 0.0065, 0.9638], ["O", 0.7955, 0.8544, 0.8579], ["O", 0.8073, 0.524, 0.5725], ["O", 0.4592, 0.4478, 0.7208], ["O", 0.2835, 0.3092, 0.8755], ["O", 0.6024, 0.443, 0.9421], ["O", 0.3253, 0.0196, 0.946], ["O", 0.1505, 0.5015, 0.7994], ["Ta", 0.0504, 0.7696, 0.5492], ["O", 0.11, 0.0964, 0.4752], ["O", 0.8327, 0.3168, 0.9165], ["O", 0.6813, 0.6142, 0.6329], ["Ta", 0.4066, 0.3634, 0.6308], ["O", 0.6663, 0.53, 0.7977], ["O", 0.9647, 0.1573, 0.9096], ["O", 0.5518, 0.837, 0.5278], ["O", 0.6628, 0.1939, 0.787], ["O", 0.4618, 0.1283, 0.8991], ["O", 0.1374, 0.6571, 0.7451], ["O", 0.7118, 0.9256, 0.6189], ["O", 0.2585, 0.6687, 0.8186], ["O", 0.1256, 0.6295, 0.5497], ["O", 0.7768, 0.586, 0.4966], ["Ta", 0.2389, 0.9474, 0.7253], ["P", 0.8444, 0.2882, 0.9591], ["O", 0.1316, 0.1716, 0.991], ["Ta", 0.3519, 0.3665, 0.5257], ["O", 0.6085, 0.0275, 0.8346], ["Ta", 0.1764, 0.8678, 0.6279], ["O", 0.9995, 0.5264, 0.8446], ["O", 0.6677, 0.1748, 0.4956], ["O", 0.27, 0.2684, 0.5025], ["O", 0.7631, 0.9444, 0.5369], ["P", 0.9982, 0.6865, 0.656], ["O", 0.4976, 0.7302, 0.6632], ["O", 0.9244, 0.6958, 0.566], ["O", 0.7165, 0.8284, 0.6829], ["O", 0.8948, 0.096, 0.7763], ["O", 0.1955, 0.9207, 0.901], ["O", 0.519, 0.8637, 0.6004], ["O", 0.4203, 0.4696, 0.9112], ["O", 0.2174, 0.5116, 0.894], ["O", 0.2777, 0.4685, 0.7439], ["Ta", 0.803, 0.6567, 0.5944], ["Ta", 0.5681, 0.591, 0.8349], ["O", 0.9598, 0.0838, 0.7035], ["O", 0.0455, 0.2144, 0.7481], ["O", 0.4817, 0.0522, 0.4899], ["O", 0.1754, 0.8741, 0.6856], ["O", 0.6599, 0.1786, 0.8961], ["O", 0.3129, 0.0736, 0.8491], ["O", 0.9524, 0.8928, 0.5457], ["O", 0.468, 0.2615, 0.5307], ["O", 0.7557, 0.1884, 0.7248], ["O", 0.022, 0.5734, 0.9224], ["Ta", 0.268, 0.1074, 0.655], ["O", 0.4768, 0.5528, 0.7936], ["P", 0.4098, 0.2596, 0.7777], ["O", 0.3312, 0.7141, 0.5089], ["O", 0.2893, 0.7035, 0.9188], ["O", 0.5233, 0.3129, 0.894], ["Ta", 0.1714, 0.6126, 0.9303], ["O", 0.7566, 0.0211, 0.6789], ["O", 0.4869, 0.3476, 0.7861], ["O", 0.0934, 0.1854, 0.8253], ["O", 0.0961, 0.016, 0.9517], ["O", 0.3785, 0.0129, 0.6395], ["O", 0.2909, 0.8749, 0.7663], ["O", 0.7699, 0.3602, 0.5183], ["O", 0.8201, 0.6845, 0.7353], ["Ta", 0.6419, 0.896, 0.568], ["Ta", 0.5813, 0.0511, 0.7872], ["O", 0.3132, 0.3919, 0.6786], ["Ta", 0.8174, 0.1664, 0.8932], ["O", 0.8554, 0.8997, 0.7342], ["O", 0.5715, 0.9507, 0.6689], ["O", 0.311, 0.814, 0.6295], ["Ta", 0.7393, 0.8039, 0.7393], ["P", 0.8644, 0.9096, 0.5156], ["O", 0.3108, 0.2313, 0.6341], ["O", 0.9656, 0.2775, 0.9697], ["Ta", 0.2297, 0.1952, 0.8478], ["O", 0.0491, 0.5833, 0.6561], ["Ta", 0.2486, 0.6039, 0.7702], ["O", 0.4587, 0.1512, 0.7748], ["O", 0.9021, 0.7394, 0.9099], ["Ta", 0.8258, 0.0448, 0.7304], ["O", 0.4184, 0.4559, 0.4918], ["O", 0.1464, 0.3195, 0.9325], ["O", 0.3902, 0.8782, 0.7027], ["O", 0.5833, 0.4859, 0.8724], ["O", 0.1203, 0.0336, 0.7409], ["O", 0.6978, 0.8278, 0.9223], ["O", 0.9966, 0.9223, 0.8999], ["O", 0.3567, 0.2861, 0.7366], ["O", 0.8978, 0.9969, 0.4881], ["P", 0.0949, 0.9167, 0.925], ["Ta", 0.9765, 0.6802, 0.7468], ["O", 0.7113, 0.7567, 0.5727], ["P", 0.5488, 0.1988, 0.9123], ["O", 0.9929, 0.7418, 0.6958], ["Ta", 0.4403, 0.8191, 0.7481], ["P", 0.0331, 0.4837, 0.8052], ["O", 0.7988, 0.3667, 0.9866], ["O", 0.5905, 0.0423, 0.5614], ["O", 0.3665, 0.6849, 0.7513]]}, "structure_after_r2scan": {"lattice_angstrom": [[12.697, 0.0, 0.0], [0.0, 12.697, 0.0], [0.0, 0.0, 34.909]], "sites_fractional": [["Ga", 0.0056, 0.0204, 0.4502], ["In", 0.2144, 0.1889, 0.4521], ["Ga", 0.0087, 0.4873, 0.4418], ["In", 0.211, 0.7117, 0.4623], ["Ga", 0.485, 0.9769, 0.4415], ["In", 0.7621, 0.2754, 0.4625], ["Ga", 0.4854, 0.5182, 0.4499], ["In", 0.7483, 0.7042, 0.4581], ["Sb", 0.1266, 0.353, 0.4064], ["Sb", 0.3792, 0.1213, 0.4042], ["Sb", 0.1119, 0.8687, 0.4121], ["Sb", 0.3605, 0.6291, 0.4058], ["Sb", 0.6145, 0.3817, 0.4139], ["Sb", 0.8783, 0.1439, 0.4102], ["Sb", 0.635, 0.8603, 0.4103], ["Sb", 0.8925, 0.6258, 0.4041], ["Ga", 0.9969, 0.2495, 0.3615], ["In", 0.2418, 0.9899, 0.3633], ["Ga", 0.0049, 0.7565, 0.3619], ["In", 0.2439, 0.4914, 0.3617], ["Ga", 0.5031, 0.2548, 0.3644], ["In", 0.7548, 0.004, 0.3654], ["Ga", 0.4995, 0.7509, 0.3645], ["In", 0.7485, 0.4975, 0.3642], ["Sb", 0.1164, 0.125, 0.3183], ["Sb", 0.3836, 0.375, 0.3183], ["Sb", 0.1164, 0.625, 0.3183], ["Sb", 0.3836, 0.875, 0.3183], ["Sb", 0.6164, 0.125, 0.3183], ["Sb", 0.8836, 0.375, 0.3183], ["Sb", 0.6164, 0.625, 0.3183], ["Sb", 0.8836, 0.875, 0.3183], ["Ga", 0.0, 0.0, 0.2728], ["In", 0.25, 0.25, 0.2728], ["Ga", 0.0, 0.5, 0.2728], ["In", 0.25, 0.75, 0.2728], ["Ga", 0.5, 0.0, 0.2728], ["In", 0.75, 0.25, 0.2728], ["Ga", 0.5, 0.5, 0.2728], ["In", 0.75, 0.75, 0.2728], ["Sb", 0.1164, 0.375, 0.2273], ["Sb", 0.3836, 0.125, 0.2273], ["Sb", 0.1164, 0.875, 0.2273], ["Sb", 0.3836, 0.625, 0.2273], ["Sb", 0.6164, 0.375, 0.2273], ["Sb", 0.8836, 0.125, 0.2273], ["Sb", 0.6164, 0.875, 0.2273], ["Sb", 0.8836, 0.625, 0.2273], ["Ga", 0.0, 0.25, 0.1819], ["In", 0.25, 0.0, 0.1819], ["Ga", 0.0, 0.75, 0.1819], ["In", 0.25, 0.5, 0.1819], ["Ga", 0.5, 0.25, 0.1819], ["In", 0.75, 0.0, 0.1819], ["Ga", 0.5, 0.75, 0.1819], ["In", 0.75, 0.5, 0.1819], ["Sb", 0.1164, 0.125, 0.1364], ["Sb", 0.3836, 0.375, 0.1364], ["Sb", 0.1164, 0.625, 0.1364], ["Sb", 0.3836, 0.875, 0.1364], ["Sb", 0.6164, 0.125, 0.1364], ["Sb", 0.8836, 0.375, 0.1364], ["Sb", 0.6164, 0.625, 0.1364], ["Sb", 0.8836, 0.875, 0.1364], ["Ga", 0.0023, 0.9943, 0.0932], ["In", 0.2628, 0.2397, 0.0921], ["Ga", 0.9878, 0.5103, 0.0912], ["In", 0.2551, 0.7497, 0.0912], ["Ga", 0.5085, 0.9931, 0.091], ["In", 0.7413, 0.2574, 0.09], ["Ga", 0.4936, 0.5056, 0.0916], ["In", 0.7625, 0.7398, 0.0893], ["Sb", 0.1234, 0.3831, 0.0569], ["Sb", 0.3924, 0.1165, 0.0434], ["Sb", 0.1191, 0.8744, 0.0463], ["Sb", 0.4034, 0.6445, 0.0441], ["Sb", 0.5952, 0.3774, 0.0445], ["Sb", 0.8829, 0.1203, 0.0512], ["Sb", 0.6433, 0.885, 0.0486], ["Sb", 0.876, 0.6121, 0.0358], ["Ga", 0.0284, 0.2366, 0.0198], ["In", 0.2337, 0.0174, 0.0018], ["Ga", 0.0285, 0.7315, 0.0012], ["In", 0.2319, 0.5354, 0.0175], ["Ga", 0.4731, 0.2615, 0.9965], ["In", 0.765, 0.0173, 0.9951], ["Ga", 0.5612, 0.748, 0.0004], ["In", 0.6934, 0.503, 0.9901], ["O", 0.2321, 0.4824, 0.961], ["Ta", 0.8466, 0.4691, 0.5173], ["O", 0.6737, 0.3533, 0.7443], ["O", 0.1311, 0.1442, 0.6814], ["Ta", 0.9674, 0.6396, 0.8748], ["O", 0.4182, 0.8506, 0.4567], ["O", 0.8309, 0.9046, 0.9585], ["O", 0.5425, 0.6435, 0.4736], ["Ta", 0.5525, 0.1318, 0.5206], ["O", 0.1088, 0.5536, 0.479], ["O", 0.9056, 0.4193, 0.4685], ["Ta", 0.4611, 0.7558, 0.4932], ["O", 0.1776, 0.1103, 0.8959], ["O", 0.4281, 0.9202, 0.8989], ["O", 0.2086, 0.4476, 0.5283], ["P", 0.0629, 0.1152, 0.7163], ["P", 0.7334, 0.2535, 0.7587], ["P", 0.6947, 0.9204, 0.6602], ["O", 0.6053, 0.557, 0.7142], ["O", 0.0059, 0.4681, 0.5324], ["Ta", 0.089, 0.1582, 0.9388], ["Ta", 0.8199, 0.877, 0.9071], ["P", 0.5256, 0.4215, 0.9068], ["O", 0.1491, 0.8321, 0.5751], ["O", 0.8459, 0.7963, 0.4926], ["P", 0.3529, 0.3894, 0.7154], ["O", 0.315, 0.2454, 0.8054], ["Ta", 0.2937, 0.9741, 0.8961], ["Ta", 0.5651, 0.5895, 0.6616], ["O", 0.5014, 0.8398, 0.9652], ["O", 0.695, 0.0031, 0.7607], ["O", 0.9799, 0.7394, 0.7799], ["O", 0.3643, 0.3833, 0.5772], ["O", 0.3663, 0.3083, 0.9641], ["O", 0.8353, 0.647, 0.8393], ["O", 0.5844, 0.7721, 0.7369], ["O", 0.3089, 0.0638, 0.7033], ["O", 0.6422, 0.6912, 0.8445], ["O", 0.1074, 0.6882, 0.8769], ["P", 0.7537, 0.7331, 0.8316], ["O", 0.642, 0.6505, 0.9783], ["Ta", 0.5735, 0.4638, 0.7566], ["Ta", 0.2813, 0.3713, 0.9263], ["O", 0.1239, 0.6293, 0.9828], ["O", 0.497, 0.9279, 0.7793], ["O", 0.5187, 0.2739, 0.6266], ["O", 0.4246, 0.6559, 0.854], ["O", 0.0429, 0.8031, 0.9535], ["P", 0.1133, 0.5177, 0.5226], ["O", 0.7388, 0.7536, 0.7888], ["O", 0.808, 0.1714, 0.9559], ["O", 0.884, 0.6845, 0.639], ["Ta", 0.9649, 0.2112, 0.7969], ["O", 0.8785, 0.1988, 0.8419], ["Ta", 0.2817, 0.7078, 0.864], ["O", 0.8384, 0.2913, 0.7752], ["O", 0.5803, 0.2329, 0.9604], ["O", 0.9801, 0.5185, 0.7637], ["O", 0.0729, 0.7347, 0.6338], ["Ta", 0.4494, 0.8675, 0.6446], ["Ta", 0.5527, 0.94, 0.9319], ["O", 0.0132, 0.3578, 0.8037], ["O", 0.8051, 0.0234, 0.8902], ["O", 0.1755, 0.9983, 0.6241], ["O", 0.0842, 0.7683, 0.4961], ["O", 0.2885, 0.846, 0.8565], ["O", 0.4766, 0.4891, 0.6404], ["O", 0.6243, 0.0235, 0.9666], ["O", 0.7799, 0.8362, 0.8504], ["O", 0.8066, 0.5157, 0.5711], ["O", 0.468, 0.4189, 0.7154], ["O", 0.2866, 0.2882, 0.8785], ["O", 0.6042, 0.4452, 0.937], ["O", 0.2981, 0.0195, 0.9469], ["O", 0.1576, 0.4844, 0.7911], ["Ta", 0.0489, 0.7583, 0.546], ["O", 0.1111, 0.0866, 0.4736], ["O", 0.8538, 0.316, 0.9147], ["O", 0.6827, 0.6026, 0.6318], ["Ta", 0.4062, 0.3492, 0.627], ["O", 0.6514, 0.5243, 0.7965], ["O", 0.972, 0.1471, 0.9079], ["O", 0.5539, 0.8289, 0.5266], ["O", 0.6628, 0.1972, 0.7874], ["O", 0.508, 0.1028, 0.9115], ["O", 0.1446, 0.6551, 0.7402], ["O", 0.7156, 0.9207, 0.6171], ["O", 0.238, 0.6574, 0.8156], ["O", 0.1237, 0.6184, 0.5472], ["O", 0.773, 0.5775, 0.4956], ["Ta", 0.2433, 0.9428, 0.724], ["P", 0.8554, 0.285, 0.9572], ["O", 0.1291, 0.1528, 0.9937], ["Ta", 0.3507, 0.3566, 0.523], ["O", 0.6013, 0.0377, 0.8388], ["Ta", 0.179, 0.8487, 0.6285], ["O", 0.0064, 0.5318, 0.8352], ["O", 0.6655, 0.1648, 0.4923], ["O", 0.2688, 0.2561, 0.5019], ["O", 0.7643, 0.9336, 0.5344], ["P", 0.9888, 0.6885, 0.6616], ["O", 0.4956, 0.7176, 0.6603], ["O", 0.9241, 0.6869, 0.5645], ["O", 0.7231, 0.8127, 0.6786], ["O", 0.9, 0.0868, 0.7757], ["O", 0.1684, 0.8883, 0.9089], ["O", 0.5226, 0.8557, 0.5996], ["O", 0.4132, 0.4593, 0.9118], ["O", 0.2024, 0.4833, 0.894], ["O", 0.2891, 0.4738, 0.7351], ["Ta", 0.8023, 0.6476, 0.5932], ["Ta", 0.5414, 0.5813, 0.8327], ["O", 0.9573, 0.0689, 0.7032], ["O", 0.0466, 0.2061, 0.7444], ["O", 0.4798, 0.0438, 0.4891], ["O", 0.1811, 0.8626, 0.6854], ["O", 0.6768, 0.1999, 0.8969], ["O", 0.316, 0.0621, 0.8497], ["O", 0.9542, 0.8841, 0.5428], ["O", 0.4685, 0.2536, 0.5283], ["O", 0.7576, 0.1799, 0.7248], ["O", 0.0003, 0.5563, 0.9168], ["Ta", 0.2655, 0.0948, 0.6515], ["O", 0.462, 0.5392, 0.7888], ["P", 0.4059, 0.253, 0.7772], ["O", 0.3318, 0.7083, 0.5078], ["O", 0.2694, 0.6787, 0.9177], ["O", 0.5141, 0.2989, 0.8975], ["Ta", 0.1528, 0.5858, 0.9279], ["O", 0.7583, 0.0066, 0.6798], ["O", 0.4853, 0.3394, 0.7844], ["O", 0.0969, 0.1738, 0.8233], ["O", 0.0705, 0.0007, 0.9543], ["O", 0.3803, 0.0009, 0.6378], ["O", 0.2987, 0.8804, 0.7661], ["O", 0.7658, 0.3509, 0.5162], ["O", 0.8237, 0.6559, 0.7278], ["Ta", 0.643, 0.8898, 0.5661], ["Ta", 0.5798, 0.0545, 0.7905], ["O", 0.3146, 0.3696, 0.6754], ["Ta", 0.8283, 0.1668, 0.8912], ["O", 0.8392, 0.8843, 0.7366], ["O", 0.5761, 0.936, 0.668], ["O", 0.3146, 0.8014, 0.6275], ["Ta", 0.7423, 0.7733, 0.734], ["P", 0.8658, 0.9002, 0.5129], ["O", 0.3087, 0.2157, 0.6287], ["O", 0.975, 0.2669, 0.9693], ["Ta", 0.2314, 0.1813, 0.8484], ["O", 0.0149, 0.5844, 0.6796], ["Ta", 0.2513, 0.5985, 0.7667], ["O", 0.4559, 0.1454, 0.7725], ["O", 0.8853, 0.7355, 0.9034], ["Ta", 0.8213, 0.0345, 0.7325], ["O", 0.4147, 0.4454, 0.4884], ["O", 0.157, 0.2892, 0.9342], ["O", 0.3945, 0.8732, 0.7018], ["O", 0.5621, 0.4689, 0.8672], ["O", 0.1222, 0.0253, 0.7391], ["O", 0.6653, 0.8668, 0.9112], ["O", 0.9773, 0.9152, 0.8986], ["O", 0.3449, 0.2807, 0.7379], ["O", 0.8966, 0.988, 0.4854], ["P", 0.0614, 0.9007, 0.9291], ["Ta", 0.9813, 0.6598, 0.7396], ["O", 0.7123, 0.7477, 0.5718], ["P", 0.5718, 0.2007, 0.9184], ["O", 0.9798, 0.7665, 0.6955], ["Ta", 0.4458, 0.8186, 0.7481], ["P", 0.0396, 0.474, 0.7987], ["O", 0.8065, 0.3642, 0.9836], ["O", 0.5931, 0.0332, 0.5596], ["O", 0.3691, 0.6886, 0.7529]]}, "definitions": "The barrier for holes is the channel's valence edge less the insulator's, and that for electrons is the insulator's conduction edge less the channel's. By our own rule, the glass's valence edge passes over one filled level for every 20 anions, which in oxides usually puts it 0.2 to 0.7 eV under the highest, and with nitrogen can put it further. Its conduction edge passes over up to as many empty levels that are spread over fewer than ten atoms.", "notes_on_the_results": {"caveats": ["The channel has next to no gap in this calculation, and any that the real one has would lower the barrier for electrons."]}, "run_times": ["r²SCAN and HSE06 on the channel's crystal in our DFT code (8 atoms): 296 s on 16 vCPUs (Intel Xeon).", "melt, quench and vibrations of the glass with PET-MAD, 6 runs (105 atoms): 1,186 to 1,490 s each on 4 vCPUs (Intel Xeon).", "r²SCAN relaxation of the glass in our DFT code, 6 runs (105 atoms): 248 to 983 s each on 16 vCPUs (AMD EPYC, Intel Xeon).", "levels of the glass in our DFT code, once with HSE06 and twice with dielectric-dependent PBE0, 6 runs (105 atoms): 275 to 430 s each on 16 vCPUs (AMD EPYC, Intel Xeon).", "melt and quench of the insulator on the channel with PET-MAD, 10 runs (261 atoms): 1,205 to 3,281 s each on 16 vCPUs (AMD EPYC).", "r²SCAN relaxation of the stack in our DFT code, 10 runs (261 atoms): 444 to 1,252 s each on 16 vCPUs (AMD EPYC, Intel Xeon)."]}